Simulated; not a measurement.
{"material": "amorphous B₀.₆Sc₀.₄O₁.₅ on GaN", "family": "amorphous insulators on GaN and silicon carbide", "design": {"channel": "GaN", "host": "B", "guest": "Sc", "share": 0.4, "nitrogen": 0}, "what": "one periodic stack of amorphous B₀.₆Sc₀.₄O₁.₅ and GaN(0001), with two interfaces", "formula": "Ga120Sc20B30H18N120O84", "method": "Quenched from the melt with the learned potential PET-MAD, and partly relaxed in r²SCAN with the channel's inner planes held. The barriers use this stack's line-up, HSE06 edges for the channel, and dielectric-dependent PBE0 edges for the vibrating glass. The channel is two mirrored halves, whose backs are capped with hydrogen and face each other across a gap.", "check_against_measurements": {"summary": "Barriers for holes were compared with 18 photoemission values from three groups, mostly of simple oxides on GaN. A change of insulator within one group's values was 0.63 eV off, against 1.03 eV for predicting no change, but among the metal oxides alone it was hardly better than predicting no change. Barriers for electrons failed the same check (1.6 eV off, no better than no change), and oxynitrides, the interface's own dipole and the other properties are unchecked.", "properties": {"barrier for holes": {"bar": "missed, with an error in a change of 0.63 eV, where 0.5 was allowed and predicting no change gives 1.03", "least_change_taken_as_resolved": "0.65 eV"}}, "failed": {"barrier for electrons": "an error in a change of 1.63 eV, against a bar of 0.50 and 1.60 for predicting no change"}}, "known_limit": "Against 12 measured cases on GaN and SiC, ten of this method's conduction edges were within about 0.8 eV, as often high as low. MgO's was about 3 eV too low, and that of an oxide of Al and Ti 1.5 eV too high. So a change in the barrier for electrons between insulators was no better than predicting none.", "caveats": ["By our own rule, a cell is partly crystallised if its cations' strongest Bragg peak is over half a perfect crystal's. Glassy ones have 0.15 to 0.4 of it, and some lie between.", "The hybrid's gaps of these glasses can miss those of real films by about 2 eV either way. Silica's is 9.9 eV against a measured 8.9 (Afanas'ev and Stesmans, 2000), and MgO's barriers on GaN are 2.3 eV for holes and 0.1 for electrons, against a measured 1.2 and 2.8 (Supardan and colleagues, 2019)."], "quench_ps": 13.8, "partly_crystallised": false, "strongest_bragg_peak_of_the_cations": 0.199, "barriers_ev": {"electrons": 3.399, "holes": 1.209}, "r2scan_gap_at_one_k_point_ev": 2.147, "largest_force_left_ev_angstrom": 0.137, "structure_from_learned_potential": {"lattice_angstrom": [[9.567, 5.524, 0.0], [-9.567, 5.524, 0.0], [0.0, 0.0, 46.112]], "sites_fractional": [["Ga", 0.9994, 0.4972, 0.6071], ["Ga", 0.1692, 0.831, 0.6069], ["Ga", 0.0014, 0.0, 0.6092], ["Ga", 0.1711, 0.3332, 0.606], ["Ga", 0.3367, 0.6655, 0.6095], ["Ga", 0.3338, 0.1679, 0.6112], ["Ga", 0.5006, 0.497, 0.6089], ["Ga", 0.6681, 0.828, 0.6108], ["Ga", 0.5094, 0.0042, 0.6066], ["Ga", 0.6677, 0.3365, 0.6071], ["Ga", 0.8289, 0.6686, 0.6101], ["Ga", 0.8325, 0.1635, 0.6063], ["N", 0.1694, 0.6647, 0.5946], ["N", 0.3373, 0.0006, 0.5959], ["N", 0.1675, 0.1611, 0.5942], ["N", 0.3382, 0.5034, 0.594], ["N", 0.5037, 0.8335, 0.5957], ["N", 0.4962, 0.3291, 0.5942], ["N", 0.6643, 0.664, 0.594], ["N", 0.8332, 0.9954, 0.5949], ["N", 0.6703, 0.1716, 0.5932], ["N", 0.8358, 0.5051, 0.595], ["N", 0.0018, 0.8326, 0.5958], ["N", 0.0011, 0.33, 0.5942], ["Ga", 0.1678, 0.6664, 0.5521], ["Ga", 0.3341, 0.0012, 0.5526], ["Ga", 0.1671, 0.165, 0.5522], ["Ga", 0.3351, 0.5013, 0.552], ["Ga", 0.5009, 0.8326, 0.5528], ["Ga", 0.4985, 0.3326, 0.5523], ["Ga", 0.6661, 0.6663, 0.5524], ["Ga", 0.833, 0.9982, 0.5525], ["Ga", 0.6671, 0.1677, 0.5513], ["Ga", 0.8335, 0.5014, 0.5524], ["Ga", 0.9995, 0.8331, 0.5527], ["Ga", 0.0003, 0.3327, 0.5517], ["N", 0.0, 0.5, 0.5383], ["N", 0.1667, 0.8333, 0.5383], ["N", 0.0, 0.0, 0.5383], ["N", 0.1667, 0.3333, 0.5383], ["N", 0.3333, 0.6667, 0.5383], ["N", 0.3333, 0.1667, 0.5383], ["N", 0.5, 0.5, 0.5383], ["N", 0.6667, 0.8333, 0.5383], ["N", 0.5, 0.0, 0.5383], ["N", 0.6667, 0.3333, 0.5383], ["N", 0.8333, 0.6667, 0.5383], ["N", 0.8333, 0.1667, 0.5383], ["Ga", 0.0, 0.5, 0.4958], ["Ga", 0.1667, 0.8333, 0.4958], ["Ga", 0.0, 0.0, 0.4958], ["Ga", 0.1667, 0.3333, 0.4958], ["Ga", 0.3333, 0.6667, 0.4958], ["Ga", 0.3333, 0.1667, 0.4958], ["Ga", 0.5, 0.5, 0.4958], ["Ga", 0.6667, 0.8333, 0.4958], ["Ga", 0.5, 0.0, 0.4958], ["Ga", 0.6667, 0.3333, 0.4958], ["Ga", 0.8333, 0.6667, 0.4958], ["Ga", 0.8333, 0.1667, 0.4958], ["N", 0.1667, 0.6667, 0.4819], ["N", 0.3333, 1.0, 0.4819], ["N", 0.1667, 0.1667, 0.4819], ["N", 0.3333, 0.5, 0.4819], ["N", 0.5, 0.8333, 0.4819], ["N", 0.5, 0.3333, 0.4819], ["N", 0.6667, 0.6667, 0.4819], ["N", 0.8333, 1.0, 0.4819], ["N", 0.6667, 0.1667, 0.4819], ["N", 0.8333, 0.5, 0.4819], ["N", 0.0, 0.8333, 0.4819], ["N", 1.0, 0.3333, 0.4819], ["Ga", 0.1667, 0.6667, 0.4395], ["Ga", 0.3333, 1.0, 0.4395], ["Ga", 0.1667, 0.1667, 0.4395], ["Ga", 0.3333, 0.5, 0.4395], ["Ga", 0.5, 0.8333, 0.4395], ["Ga", 0.5, 0.3333, 0.4395], ["Ga", 0.6667, 0.6667, 0.4395], ["Ga", 0.8333, 1.0, 0.4395], ["Ga", 0.6667, 0.1667, 0.4395], ["Ga", 0.8333, 0.5, 0.4395], ["Ga", 0.0, 0.8333, 0.4395], ["Ga", 1.0, 0.3333, 0.4395], ["N", 0.0, 0.5, 0.4256], ["N", 0.1667, 0.8333, 0.4256], ["N", 0.0, 0.0, 0.4256], ["N", 0.1667, 0.3333, 0.4256], ["N", 0.3333, 0.6667, 0.4256], ["N", 0.3333, 0.1667, 0.4256], ["N", 0.5, 0.5, 0.4256], ["N", 0.6667, 0.8333, 0.4256], ["N", 0.5, 0.0, 0.4256], ["N", 0.6667, 0.3333, 0.4256], ["N", 0.8333, 0.6667, 0.4256], ["N", 0.8333, 0.1667, 0.4256], ["Ga", 0.0, 0.5, 0.3832], ["Ga", 0.1667, 0.8333, 0.3832], ["Ga", 0.0, 0.0, 0.3832], ["Ga", 0.1667, 0.3333, 0.3832], ["Ga", 0.3333, 0.6667, 0.3832], ["Ga", 0.3333, 0.1667, 0.3832], ["Ga", 0.5, 0.5, 0.3832], ["Ga", 0.6667, 0.8333, 0.3832], ["Ga", 0.5, 0.0, 0.3832], ["Ga", 0.6667, 0.3333, 0.3832], ["Ga", 0.8333, 0.6667, 0.3832], ["Ga", 0.8333, 0.1667, 0.3832], ["N", 0.1667, 0.6667, 0.3693], ["N", 0.3333, 1.0, 0.3693], ["N", 0.1667, 0.1667, 0.3693], ["N", 0.3333, 0.5, 0.3693], ["N", 0.5, 0.8333, 0.3693], ["N", 0.5, 0.3333, 0.3693], ["N", 0.6667, 0.6667, 0.3693], ["N", 0.8333, 1.0, 0.3693], ["N", 0.6667, 0.1667, 0.3693], ["N", 0.8333, 0.5, 0.3693], ["N", 0.0, 0.8333, 0.3693], ["N", 1.0, 0.3333, 0.3693], ["H", 0.3333, 1.0, 0.3472], ["H", 0.1667, 0.1667, 0.3472], ["H", 0.3333, 0.5, 0.3472], ["H", 0.5, 0.8333, 0.3472], ["H", 0.6667, 0.6667, 0.3472], ["H", 0.6667, 0.1667, 0.3472], ["H", 0.8333, 0.5, 0.3472], ["H", 0.0, 0.8333, 0.3472], ["H", 1.0, 0.3333, 0.3472], ["Ga", 0.0001, 0.5005, 0.9999], ["Ga", 0.1669, 0.8301, 0.0011], ["Ga", 0.9919, 0.99, 0.0029], ["Ga", 0.1604, 0.3245, 0.0013], ["Ga", 0.33, 0.6576, 0.0018], ["Ga", 0.3294, 0.1644, 0.9968], ["Ga", 0.4959, 0.5002, 0.0013], ["Ga", 0.6651, 0.8355, 0.0012], ["Ga", 0.5002, 0.9936, 0.999], ["Ga", 0.6681, 0.3343, 0.0008], ["Ga", 0.8299, 0.6621, 0.0011], ["Ga", 0.8375, 0.171, 0.999], ["N", 0.1671, 0.6642, 0.0141], ["N", 0.3361, 0.0011, 0.0122], ["N", 0.1636, 0.1584, 0.0139], ["N", 0.3264, 0.4906, 0.0154], ["N", 0.4954, 0.8269, 0.0146], ["N", 0.4969, 0.3308, 0.0121], ["N", 0.6653, 0.668, 0.014], ["N", 0.8299, 0.003, 0.0144], ["N", 0.6661, 0.1643, 0.0123], ["N", 0.8344, 0.4991, 0.0148], ["N", 0.9986, 0.8246, 0.0155], ["N", 0.999, 0.335, 0.0145], ["Ga", 0.1664, 0.6661, 0.0565], ["Ga", 0.3341, 0.0009, 0.0554], ["Ga", 0.1673, 0.1659, 0.0563], ["Ga", 0.3322, 0.4987, 0.0571], ["Ga", 0.4993, 0.8327, 0.0567], ["Ga", 0.4989, 0.3323, 0.0556], ["Ga", 0.6669, 0.6671, 0.0565], ["Ga", 0.8328, 0.0011, 0.0567], ["Ga", 0.667, 0.1661, 0.0556], ["Ga", 0.8342, 0.5003, 0.0567], ["Ga", 0.9999, 0.8316, 0.0571], ["Ga", 0.9998, 0.3338, 0.0565], ["N", 0.0, 0.5, 0.0702], ["N", 0.1667, 0.8333, 0.0702], ["N", 0.0, 0.0, 0.0702], ["N", 0.1667, 0.3333, 0.0702], ["N", 0.3333, 0.6667, 0.0702], ["N", 0.3333, 0.1667, 0.0702], ["N", 0.5, 0.5, 0.0702], ["N", 0.6667, 0.8333, 0.0702], ["N", 0.5, 0.0, 0.0702], ["N", 0.6667, 0.3333, 0.0702], ["N", 0.8333, 0.6667, 0.0702], ["N", 0.8333, 0.1667, 0.0702], ["Ga", 0.0, 0.5, 0.1126], ["Ga", 0.1667, 0.8333, 0.1126], ["Ga", 0.0, 0.0, 0.1126], ["Ga", 0.1667, 0.3333, 0.1126], ["Ga", 0.3333, 0.6667, 0.1126], ["Ga", 0.3333, 0.1667, 0.1126], ["Ga", 0.5, 0.5, 0.1126], ["Ga", 0.6667, 0.8333, 0.1126], ["Ga", 0.5, 0.0, 0.1126], ["Ga", 0.6667, 0.3333, 0.1126], ["Ga", 0.8333, 0.6667, 0.1126], ["Ga", 0.8333, 0.1667, 0.1126], ["N", 0.1667, 0.6667, 0.1265], ["N", 0.3333, 1.0, 0.1265], ["N", 0.1667, 0.1667, 0.1265], ["N", 0.3333, 0.5, 0.1265], ["N", 0.5, 0.8333, 0.1265], ["N", 0.5, 0.3333, 0.1265], ["N", 0.6667, 0.6667, 0.1265], ["N", 0.8333, 1.0, 0.1265], ["N", 0.6667, 0.1667, 0.1265], ["N", 0.8333, 0.5, 0.1265], ["N", 0.0, 0.8333, 0.1265], ["N", 1.0, 0.3333, 0.1265], ["Ga", 0.1667, 0.6667, 0.169], ["Ga", 0.3333, 1.0, 0.169], ["Ga", 0.1667, 0.1667, 0.169], ["Ga", 0.3333, 0.5, 0.169], ["Ga", 0.5, 0.8333, 0.169], ["Ga", 0.5, 0.3333, 0.169], ["Ga", 0.6667, 0.6667, 0.169], ["Ga", 0.8333, 1.0, 0.169], ["Ga", 0.6667, 0.1667, 0.169], ["Ga", 0.8333, 0.5, 0.169], ["Ga", 0.0, 0.8333, 0.169], ["Ga", 1.0, 0.3333, 0.169], ["N", 0.0, 0.5, 0.1829], ["N", 0.1667, 0.8333, 0.1829], ["N", 0.0, 0.0, 0.1829], ["N", 0.1667, 0.3333, 0.1829], ["N", 0.3333, 0.6667, 0.1829], ["N", 0.3333, 0.1667, 0.1829], ["N", 0.5, 0.5, 0.1829], ["N", 0.6667, 0.8333, 0.1829], ["N", 0.5, 0.0, 0.1829], ["N", 0.6667, 0.3333, 0.1829], ["N", 0.8333, 0.6667, 0.1829], ["N", 0.8333, 0.1667, 0.1829], ["Ga", 0.0, 0.5, 0.2253], ["Ga", 0.1667, 0.8333, 0.2253], ["Ga", 0.0, 0.0, 0.2253], ["Ga", 0.1667, 0.3333, 0.2253], ["Ga", 0.3333, 0.6667, 0.2253], ["Ga", 0.3333, 0.1667, 0.2253], ["Ga", 0.5, 0.5, 0.2253], ["Ga", 0.6667, 0.8333, 0.2253], ["Ga", 0.5, 0.0, 0.2253], ["Ga", 0.6667, 0.3333, 0.2253], ["Ga", 0.8333, 0.6667, 0.2253], ["Ga", 0.8333, 0.1667, 0.2253], ["N", 0.1667, 0.6667, 0.2392], ["N", 0.3333, 1.0, 0.2392], ["N", 0.1667, 0.1667, 0.2392], ["N", 0.3333, 0.5, 0.2392], ["N", 0.5, 0.8333, 0.2392], ["N", 0.5, 0.3333, 0.2392], ["N", 0.6667, 0.6667, 0.2392], ["N", 0.8333, 1.0, 0.2392], ["N", 0.6667, 0.1667, 0.2392], ["N", 0.8333, 0.5, 0.2392], ["N", 0.0, 0.8333, 0.2392], ["N", 1.0, 0.3333, 0.2392], ["H", 0.3333, 1.0, 0.2613], ["H", 0.1667, 0.1667, 0.2613], ["H", 0.3333, 0.5, 0.2613], ["H", 0.5, 0.8333, 0.2613], ["H", 0.6667, 0.6667, 0.2613], ["H", 0.6667, 0.1667, 0.2613], ["H", 0.8333, 0.5, 0.2613], ["H", 0.0, 0.8333, 0.2613], ["H", 1.0, 0.3333, 0.2613], ["Sc", 0.4776, 0.4543, 0.8882], ["B", 0.991, 0.9508, 0.6741], ["O", 0.6606, 0.7827, 0.7545], ["Sc", 0.12, 0.4087, 0.7155], ["O", 0.6574, 0.3441, 0.6466], ["O", 0.5396, 0.0186, 0.6478], ["B", 0.3619, 0.2083, 0.6802], ["B", 0.546, 0.6575, 0.7607], ["O", 0.7252, 0.7491, 0.8125], ["O", 0.4059, 0.3085, 0.9178], ["O", 0.6676, 0.6543, 0.9039], ["O", 0.7149, 0.3004, 0.7392], ["O", 0.3396, 0.0957, 0.7001], ["Sc", 0.9641, 0.266, 0.8112], ["B", 0.0168, 0.2685, 0.9472], ["O", 0.7789, 0.4879, 0.9193], ["B", 0.6702, 0.0771, 0.6614], ["Sc", 0.1464, 0.6771, 0.9335], ["O", 0.652, 0.8452, 0.9599], ["O", 0.1621, 0.8217, 0.9609], ["O", 0.3512, 0.1415, 0.6514], ["B", 0.2811, 0.8612, 0.8374], ["B", 0.5746, 0.4221, 0.8293], ["O", 0.3411, 0.5341, 0.6936], ["O", 0.0074, 0.5159, 0.9592], ["O", 0.9082, 0.9557, 0.6957], ["O", 0.8298, 0.1545, 0.7732], ["O", 0.5106, 0.8243, 0.9196], ["O", 0.868, 0.3694, 0.8269], ["O", 0.2966, 0.4216, 0.8647], ["O", 0.8918, 0.9967, 0.7547], ["O", 0.5137, 0.9599, 0.9601], ["O", 0.5082, 0.3285, 0.685], ["O", 0.2446, 0.3337, 0.6411], ["B", 0.7461, 0.4932, 0.947], ["O", 0.9461, 0.905, 0.9132], ["B", 0.0745, 0.7805, 0.6682], ["O", 0.2613, 0.2487, 0.6867], ["O", 0.5007, 0.4313, 0.808], ["O", 0.5216, 0.5443, 0.7445], ["B", 0.9813, 0.0256, 0.8339], ["O", 0.9856, 0.675, 0.7967], ["B", 0.7124, 0.7051, 0.8766], ["O", 0.8183, 0.7046, 0.6487], ["Sc", 0.3648, 0.405, 0.7787], ["O", 0.8438, 0.7704, 0.8663], ["O", 0.2608, 0.7281, 0.839], ["Sc", 0.786, 0.7882, 0.9365], ["B", 0.8375, 0.3756, 0.7304], ["O", 0.5374, 0.3836, 0.8572], ["O", 0.0587, 0.8801, 0.6817], ["O", 0.6855, 0.6785, 0.6923], ["O", 0.0041, 0.0243, 0.6495], ["O", 0.5806, 0.8346, 0.8263], ["B", 0.558, 0.8801, 0.9473], ["O", 0.8938, 0.0587, 0.8191], ["O", 0.6441, 0.2411, 0.8048], ["B", 0.3626, 0.1901, 0.7575], ["B", 0.7197, 0.7247, 0.6629], ["B", 0.6306, 0.7483, 0.8317], ["O", 0.0667, 0.7533, 0.9025], ["O", 0.6898, 0.0775, 0.69], ["B", 0.3853, 0.0394, 0.7216], ["O", 0.8805, 0.2143, 0.9587], ["O", 0.9822, 0.6344, 0.8559], ["Sc", 0.8742, 0.38, 0.9301], ["B", 0.8961, 0.1208, 0.7509], ["O", 0.2163, 0.9211, 0.8514], ["B", 0.1611, 0.5124, 0.7733], ["B", 0.0142, 0.6384, 0.8842], ["Sc", 0.0651, 0.934, 0.876], ["O", 0.7051, 0.3677, 0.9616], ["O", 0.0467, 0.0904, 0.8586], ["B", 0.573, 0.3859, 0.6579], ["O", 0.3707, 0.2929, 0.7415], ["Sc", 0.3636, 0.9696, 0.6707], ["O", 0.0995, 0.4162, 0.8468], ["B", 0.212, 0.3909, 0.8404], ["Sc", 0.1023, 0.9482, 0.9407], ["Sc", 0.62, 0.1394, 0.7695], ["Sc", 0.7329, 0.9283, 0.7884], ["B", 0.4011, 0.6981, 0.912], ["O", 0.2787, 0.6751, 0.9012], ["O", 0.3506, 0.6636, 0.6494], ["O", 0.0266, 0.3159, 0.9191], ["O", 0.0013, 0.6463, 0.6761], ["Sc", 0.4131, 0.7894, 0.8004], ["O", 0.9603, 0.4527, 0.7212], ["O", 0.6661, 0.8009, 0.6504], ["O", 0.942, 0.9208, 0.9665], ["O", 0.1858, 0.8249, 0.6485], ["Sc", 0.4976, 0.4981, 0.7029], ["O", 0.3209, 0.6248, 0.9613], ["B", 0.1938, 0.2891, 0.6676], ["O", 0.132, 0.8802, 0.7701], ["O", 0.0787, 0.2928, 0.6781], ["Sc", 0.8212, 0.8088, 0.7293], ["O", 0.3957, 0.5682, 0.9186], ["O", 0.0315, 0.4292, 0.7851], ["O", 0.7941, 0.1338, 0.6455], ["O", 0.1673, 0.5787, 0.685], ["O", 0.2043, 0.341, 0.8135], ["O", 0.9046, 0.7216, 0.7518], ["O", 0.3583, 0.9378, 0.8133], ["O", 0.5373, 0.481, 0.6479], ["Sc", 0.2091, 0.9924, 0.8047], ["Sc", 0.8892, 0.1212, 0.685], ["B", 0.2946, 0.5944, 0.674], ["O", 0.3113, 0.1754, 0.785], ["B", 0.3146, 0.1803, 0.9266], ["O", 0.5651, 0.946, 0.777], ["O", 0.3922, 0.9292, 0.712], ["O", 0.0087, 0.9222, 0.8233], ["O", 0.2886, 0.1355, 0.9567], ["O", 0.0113, 0.4753, 0.6459], ["B", 0.0556, 0.5633, 0.6679], ["B", 0.3938, 0.5634, 0.9496], ["B", 0.0096, 0.7592, 0.7712], ["O", 0.2147, 0.4558, 0.7541], ["O", 0.9529, 0.2043, 0.7271], ["O", 0.5992, 0.6723, 0.8578], ["O", 0.2228, 0.6436, 0.7843], ["O", 0.1304, 0.2906, 0.9621], ["O", 0.4715, 0.5193, 0.9626], ["O", 0.2248, 0.0717, 0.9086], ["B", 0.745, 0.3563, 0.8182], ["O", 0.418, 0.1001, 0.7491], ["O", 0.7783, 0.6189, 0.961], ["Sc", 0.8643, 0.6952, 0.827], ["Sc", 0.1588, 0.4579, 0.8893], ["Sc", 0.0708, 0.5767, 0.8199], ["O", 0.457, 0.6351, 0.783], ["O", 0.0132, 0.5224, 0.8982], ["O", 0.722, 0.4693, 0.8238]]}, "structure_after_r2scan": {"lattice_angstrom": [[9.567, 5.524, 0.0], [-9.567, 5.524, 0.0], [0.0, 0.0, 46.112]], "sites_fractional": [["Ga", 0.9991, 0.4984, 0.6076], ["Ga", 0.1653, 0.8319, 0.6079], ["Ga", 0.0013, 0.0008, 0.6089], ["Ga", 0.1697, 0.334, 0.6056], ["Ga", 0.3365, 0.6667, 0.6092], ["Ga", 0.3329, 0.1689, 0.6111], ["Ga", 0.4996, 0.4966, 0.609], ["Ga", 0.667, 0.8271, 0.6106], ["Ga", 0.5075, 0.0041, 0.607], ["Ga", 0.6672, 0.3369, 0.6071], ["Ga", 0.8274, 0.6684, 0.6096], ["Ga", 0.8307, 0.163, 0.6068], ["N", 0.1688, 0.667, 0.5951], ["N", 0.335, 1.0, 0.5963], ["N", 0.1674, 0.1628, 0.594], ["N", 0.3379, 0.5044, 0.5938], ["N", 0.5037, 0.8348, 0.5955], ["N", 0.4958, 0.3294, 0.5941], ["N", 0.6628, 0.6632, 0.5937], ["N", 0.8323, 0.9959, 0.595], ["N", 0.6689, 0.1711, 0.5933], ["N", 0.8355, 0.505, 0.5949], ["N", 0.9997, 0.8327, 0.5953], ["N", 0.999, 0.3305, 0.5945], ["Ga", 0.1676, 0.6669, 0.5525], ["Ga", 0.3336, 0.0009, 0.5529], ["Ga", 0.1672, 0.1653, 0.5522], ["Ga", 0.3354, 0.5016, 0.5521], ["Ga", 0.5011, 0.833, 0.5528], ["Ga", 0.4985, 0.3327, 0.5523], ["Ga", 0.6659, 0.6662, 0.5523], ["Ga", 0.8329, 0.9984, 0.5526], ["Ga", 0.6669, 0.1676, 0.5515], ["Ga", 0.8336, 0.5015, 0.5525], ["Ga", 0.9994, 0.8331, 0.5527], ["Ga", 0.9998, 0.3328, 0.552], ["N", 0.0, 0.5, 0.5383], ["N", 0.1667, 0.8333, 0.5383], ["N", 0.0, 0.0, 0.5383], ["N", 0.1667, 0.3333, 0.5383], ["N", 0.3333, 0.6667, 0.5383], ["N", 0.3333, 0.1667, 0.5383], ["N", 0.5, 0.5, 0.5383], ["N", 0.6667, 0.8333, 0.5383], ["N", 0.5, 0.0, 0.5383], ["N", 0.6667, 0.3333, 0.5383], ["N", 0.8333, 0.6667, 0.5383], ["N", 0.8333, 0.1667, 0.5383], ["Ga", 0.0, 0.5, 0.4958], ["Ga", 0.1667, 0.8333, 0.4958], ["Ga", 0.0, 0.0, 0.4958], ["Ga", 0.1667, 0.3333, 0.4958], ["Ga", 0.3333, 0.6667, 0.4958], ["Ga", 0.3333, 0.1667, 0.4958], ["Ga", 0.5, 0.5, 0.4958], ["Ga", 0.6667, 0.8333, 0.4958], ["Ga", 0.5, 0.0, 0.4958], ["Ga", 0.6667, 0.3333, 0.4958], ["Ga", 0.8333, 0.6667, 0.4958], ["Ga", 0.8333, 0.1667, 0.4958], ["N", 0.1667, 0.6667, 0.4819], ["N", 0.3333, 1.0, 0.4819], ["N", 0.1667, 0.1667, 0.4819], ["N", 0.3333, 0.5, 0.4819], ["N", 0.5, 0.8333, 0.4819], ["N", 0.5, 0.3333, 0.4819], ["N", 0.6667, 0.6667, 0.4819], ["N", 0.8333, 1.0, 0.4819], ["N", 0.6667, 0.1667, 0.4819], ["N", 0.8333, 0.5, 0.4819], ["N", 0.0, 0.8333, 0.4819], ["N", 1.0, 0.3333, 0.4819], ["Ga", 0.1667, 0.6667, 0.4395], ["Ga", 0.3333, 1.0, 0.4395], ["Ga", 0.1667, 0.1667, 0.4395], ["Ga", 0.3333, 0.5, 0.4395], ["Ga", 0.5, 0.8333, 0.4395], ["Ga", 0.5, 0.3333, 0.4395], ["Ga", 0.6667, 0.6667, 0.4395], ["Ga", 0.8333, 1.0, 0.4395], ["Ga", 0.6667, 0.1667, 0.4395], ["Ga", 0.8333, 0.5, 0.4395], ["Ga", 0.0, 0.8333, 0.4395], ["Ga", 1.0, 0.3333, 0.4395], ["N", 0.0, 0.5, 0.4256], ["N", 0.1667, 0.8333, 0.4256], ["N", 0.0, 0.0, 0.4256], ["N", 0.1667, 0.3333, 0.4256], ["N", 0.3333, 0.6667, 0.4256], ["N", 0.3333, 0.1667, 0.4256], ["N", 0.5, 0.5, 0.4256], ["N", 0.6667, 0.8333, 0.4256], ["N", 0.5, 0.0, 0.4256], ["N", 0.6667, 0.3333, 0.4256], ["N", 0.8333, 0.6667, 0.4256], ["N", 0.8333, 0.1667, 0.4256], ["Ga", 0.0, 0.5, 0.3832], ["Ga", 0.1667, 0.8333, 0.3832], ["Ga", 0.0, 0.0, 0.3832], ["Ga", 0.1667, 0.3333, 0.3832], ["Ga", 0.3333, 0.6667, 0.3832], ["Ga", 0.3333, 0.1667, 0.3832], ["Ga", 0.5, 0.5, 0.3832], ["Ga", 0.6667, 0.8333, 0.3832], ["Ga", 0.5, 0.0, 0.3832], ["Ga", 0.6667, 0.3333, 0.3832], ["Ga", 0.8333, 0.6667, 0.3832], ["Ga", 0.8333, 0.1667, 0.3832], ["N", 0.1667, 0.6667, 0.3693], ["N", 0.3333, 1.0, 0.3693], ["N", 0.1667, 0.1667, 0.3693], ["N", 0.3333, 0.5, 0.3693], ["N", 0.5, 0.8333, 0.3693], ["N", 0.5, 0.3333, 0.3693], ["N", 0.6667, 0.6667, 0.3693], ["N", 0.8333, 1.0, 0.3693], ["N", 0.6667, 0.1667, 0.3693], ["N", 0.8333, 0.5, 0.3693], ["N", 0.0, 0.8333, 0.3693], ["N", 1.0, 0.3333, 0.3693], ["H", 0.3333, 1.0, 0.3472], ["H", 0.1667, 0.1667, 0.3472], ["H", 0.3333, 0.5, 0.3472], ["H", 0.5, 0.8333, 0.3472], ["H", 0.6667, 0.6667, 0.3472], ["H", 0.6667, 0.1667, 0.3472], ["H", 0.8333, 0.5, 0.3472], ["H", 0.0, 0.8333, 0.3472], ["H", 1.0, 0.3333, 0.3472], ["Ga", 0.0013, 0.5043, 0.9995], ["Ga", 0.168, 0.8341, 0.001], ["Ga", 0.9937, 0.9934, 0.0025], ["Ga", 0.1612, 0.3278, 0.0007], ["Ga", 0.331, 0.6612, 0.0016], ["Ga", 0.3311, 0.168, 0.9965], ["Ga", 0.4967, 0.5039, 0.0009], ["Ga", 0.666, 0.8387, 0.0009], ["Ga", 0.5017, 0.9976, 0.999], ["Ga", 0.6697, 0.3382, 0.0001], ["Ga", 0.8309, 0.6658, 0.0008], ["Ga", 0.8389, 0.1749, 0.9984], ["N", 0.1682, 0.6677, 0.014], ["N", 0.3375, 0.0048, 0.0123], ["N", 0.1651, 0.1621, 0.0136], ["N", 0.3268, 0.4937, 0.0152], ["N", 0.4967, 0.8302, 0.0145], ["N", 0.4985, 0.3346, 0.0119], ["N", 0.6662, 0.6713, 0.014], ["N", 0.8313, 0.0063, 0.014], ["N", 0.668, 0.1686, 0.0121], ["N", 0.8354, 0.5025, 0.0146], ["N", 0.9994, 0.8276, 0.0154], ["N", 0.0002, 0.3383, 0.0143], ["Ga", 0.1664, 0.6664, 0.0563], ["Ga", 0.3344, 0.0014, 0.0554], ["Ga", 0.1673, 0.1664, 0.056], ["Ga", 0.332, 0.4989, 0.0568], ["Ga", 0.4995, 0.833, 0.0565], ["Ga", 0.4991, 0.3328, 0.0554], ["Ga", 0.6669, 0.6676, 0.0564], ["Ga", 0.8329, 0.0015, 0.0564], ["Ga", 0.6673, 0.1668, 0.0554], ["Ga", 0.8343, 0.5007, 0.0565], ["Ga", 0.9999, 0.8319, 0.057], ["Ga", 1.0, 0.3342, 0.0562], ["N", 0.0, 0.5, 0.0702], ["N", 0.1667, 0.8333, 0.0702], ["N", 0.0, 0.0, 0.0702], ["N", 0.1667, 0.3333, 0.0702], ["N", 0.3333, 0.6667, 0.0702], ["N", 0.3333, 0.1667, 0.0702], ["N", 0.5, 0.5, 0.0702], ["N", 0.6667, 0.8333, 0.0702], ["N", 0.5, 0.0, 0.0702], ["N", 0.6667, 0.3333, 0.0702], ["N", 0.8333, 0.6667, 0.0702], ["N", 0.8333, 0.1667, 0.0702], ["Ga", 0.0, 0.5, 0.1126], ["Ga", 0.1667, 0.8333, 0.1126], ["Ga", 0.0, 0.0, 0.1126], ["Ga", 0.1667, 0.3333, 0.1126], ["Ga", 0.3333, 0.6667, 0.1126], ["Ga", 0.3333, 0.1667, 0.1126], ["Ga", 0.5, 0.5, 0.1126], ["Ga", 0.6667, 0.8333, 0.1126], ["Ga", 0.5, 0.0, 0.1126], ["Ga", 0.6667, 0.3333, 0.1126], ["Ga", 0.8333, 0.6667, 0.1126], ["Ga", 0.8333, 0.1667, 0.1126], ["N", 0.1667, 0.6667, 0.1265], ["N", 0.3333, 1.0, 0.1265], ["N", 0.1667, 0.1667, 0.1265], ["N", 0.3333, 0.5, 0.1265], ["N", 0.5, 0.8333, 0.1265], ["N", 0.5, 0.3333, 0.1265], ["N", 0.6667, 0.6667, 0.1265], ["N", 0.8333, 1.0, 0.1265], ["N", 0.6667, 0.1667, 0.1265], ["N", 0.8333, 0.5, 0.1265], ["N", 0.0, 0.8333, 0.1265], ["N", 1.0, 0.3333, 0.1265], ["Ga", 0.1667, 0.6667, 0.169], ["Ga", 0.3333, 1.0, 0.169], ["Ga", 0.1667, 0.1667, 0.169], ["Ga", 0.3333, 0.5, 0.169], ["Ga", 0.5, 0.8333, 0.169], ["Ga", 0.5, 0.3333, 0.169], ["Ga", 0.6667, 0.6667, 0.169], ["Ga", 0.8333, 1.0, 0.169], ["Ga", 0.6667, 0.1667, 0.169], ["Ga", 0.8333, 0.5, 0.169], ["Ga", 0.0, 0.8333, 0.169], ["Ga", 1.0, 0.3333, 0.169], ["N", 0.0, 0.5, 0.1829], ["N", 0.1667, 0.8333, 0.1829], ["N", 0.0, 0.0, 0.1829], ["N", 0.1667, 0.3333, 0.1829], ["N", 0.3333, 0.6667, 0.1829], ["N", 0.3333, 0.1667, 0.1829], ["N", 0.5, 0.5, 0.1829], ["N", 0.6667, 0.8333, 0.1829], ["N", 0.5, 0.0, 0.1829], ["N", 0.6667, 0.3333, 0.1829], ["N", 0.8333, 0.6667, 0.1829], ["N", 0.8333, 0.1667, 0.1829], ["Ga", 0.0, 0.5, 0.2253], ["Ga", 0.1667, 0.8333, 0.2253], ["Ga", 0.0, 0.0, 0.2253], ["Ga", 0.1667, 0.3333, 0.2253], ["Ga", 0.3333, 0.6667, 0.2253], ["Ga", 0.3333, 0.1667, 0.2253], ["Ga", 0.5, 0.5, 0.2253], ["Ga", 0.6667, 0.8333, 0.2253], ["Ga", 0.5, 0.0, 0.2253], ["Ga", 0.6667, 0.3333, 0.2253], ["Ga", 0.8333, 0.6667, 0.2253], ["Ga", 0.8333, 0.1667, 0.2253], ["N", 0.1667, 0.6667, 0.2392], ["N", 0.3333, 1.0, 0.2392], ["N", 0.1667, 0.1667, 0.2392], ["N", 0.3333, 0.5, 0.2392], ["N", 0.5, 0.8333, 0.2392], ["N", 0.5, 0.3333, 0.2392], ["N", 0.6667, 0.6667, 0.2392], ["N", 0.8333, 1.0, 0.2392], ["N", 0.6667, 0.1667, 0.2392], ["N", 0.8333, 0.5, 0.2392], ["N", 0.0, 0.8333, 0.2392], ["N", 1.0, 0.3333, 0.2392], ["H", 0.3333, 1.0, 0.2613], ["H", 0.1667, 0.1667, 0.2613], ["H", 0.3333, 0.5, 0.2613], ["H", 0.5, 0.8333, 0.2613], ["H", 0.6667, 0.6667, 0.2613], ["H", 0.6667, 0.1667, 0.2613], ["H", 0.8333, 0.5, 0.2613], ["H", 0.0, 0.8333, 0.2613], ["H", 1.0, 0.3333, 0.2613], ["Sc", 0.4834, 0.4697, 0.8884], ["B", 0.9817, 0.9605, 0.6741], ["O", 0.6719, 0.809, 0.7536], ["Sc", 0.1312, 0.4324, 0.7161], ["O", 0.6592, 0.3461, 0.6464], ["O", 0.5349, 0.0239, 0.6481], ["B", 0.3632, 0.2177, 0.6802], ["B", 0.5556, 0.6863, 0.7604], ["O", 0.7333, 0.7765, 0.8126], ["O", 0.4155, 0.3224, 0.9181], ["O", 0.6741, 0.6704, 0.9031], ["O", 0.7345, 0.3411, 0.7419], ["O", 0.3276, 0.101, 0.7002], ["Sc", 0.9724, 0.2936, 0.811], ["B", 0.0176, 0.278, 0.9467], ["O", 0.7818, 0.4991, 0.919], ["B", 0.666, 0.0904, 0.6618], ["Sc", 0.1495, 0.6854, 0.9338], ["O", 0.6548, 0.852, 0.9596], ["O", 0.1666, 0.8301, 0.961], ["O", 0.3512, 0.1489, 0.6515], ["B", 0.2899, 0.8926, 0.836], ["B", 0.5847, 0.4497, 0.8288], ["O", 0.3457, 0.5463, 0.6932], ["O", 0.0092, 0.5232, 0.9589], ["O", 0.8984, 0.9787, 0.6937], ["O", 0.8386, 0.1817, 0.7738], ["O", 0.5147, 0.8362, 0.9193], ["O", 0.8797, 0.4004, 0.8266], ["O", 0.3019, 0.4377, 0.8647], ["O", 0.9, 0.0236, 0.7541], ["O", 0.5194, 0.97, 0.96], ["O", 0.5121, 0.3301, 0.6853], ["O", 0.2404, 0.341, 0.6409], ["B", 0.7484, 0.5025, 0.9467], ["O", 0.9524, 0.9195, 0.9129], ["B", 0.0552, 0.7843, 0.6699], ["O", 0.2716, 0.2701, 0.6865], ["O", 0.5102, 0.4587, 0.8075], ["O", 0.5274, 0.5705, 0.7447], ["B", 0.9868, 0.0522, 0.8342], ["O", 0.0007, 0.7091, 0.7965], ["B", 0.7172, 0.7255, 0.876], ["O", 0.816, 0.7003, 0.6482], ["Sc", 0.3762, 0.4329, 0.7778], ["O", 0.8492, 0.7911, 0.8659], ["O", 0.2723, 0.7605, 0.8378], ["Sc", 0.7932, 0.8002, 0.9361], ["B", 0.8587, 0.4154, 0.7338], ["O", 0.5471, 0.4085, 0.8566], ["O", 0.0253, 0.8718, 0.6851], ["O", 0.6882, 0.6816, 0.6923], ["O", 0.0146, 0.0279, 0.6485], ["O", 0.5887, 0.8631, 0.8259], ["B", 0.5618, 0.8888, 0.9472], ["O", 0.9022, 0.0866, 0.8189], ["O", 0.6541, 0.2688, 0.8053], ["B", 0.3757, 0.219, 0.7551], ["B", 0.7182, 0.7217, 0.6627], ["B", 0.6382, 0.7767, 0.8316], ["O", 0.0766, 0.7715, 0.9035], ["O", 0.6855, 0.1049, 0.6905], ["B", 0.3847, 0.0538, 0.7215], ["O", 0.8811, 0.2221, 0.9582], ["O", 0.9954, 0.6629, 0.856], ["Sc", 0.8731, 0.3879, 0.9295], ["B", 0.9038, 0.1472, 0.7514], ["O", 0.2238, 0.9503, 0.8503], ["B", 0.1733, 0.5406, 0.7732], ["B", 0.0231, 0.6592, 0.8843], ["Sc", 0.0711, 0.9573, 0.8754], ["O", 0.7072, 0.3754, 0.961], ["O", 0.0476, 0.1128, 0.8596], ["B", 0.5748, 0.3873, 0.6581], ["O", 0.39, 0.3245, 0.7387], ["Sc", 0.357, 0.9753, 0.6711], ["O", 0.1117, 0.4437, 0.846], ["B", 0.2209, 0.4126, 0.84], ["Sc", 0.1095, 0.9577, 0.9397], ["Sc", 0.6312, 0.1692, 0.7697], ["Sc", 0.742, 0.9538, 0.7878], ["B", 0.4058, 0.7099, 0.9117], ["O", 0.283, 0.6853, 0.9009], ["O", 0.3531, 0.6757, 0.6489], ["O", 0.0271, 0.3275, 0.9187], ["O", 0.9971, 0.65, 0.6775], ["Sc", 0.4225, 0.8194, 0.7997], ["O", 0.9819, 0.4876, 0.7243], ["O", 0.6638, 0.7965, 0.6498], ["O", 0.9494, 0.9282, 0.9659], ["O", 0.1682, 0.8397, 0.65], ["Sc", 0.4941, 0.497, 0.7046], ["O", 0.3246, 0.6351, 0.961], ["B", 0.1967, 0.3036, 0.6679], ["O", 0.1404, 0.9132, 0.7689], ["O", 0.0831, 0.3081, 0.6792], ["Sc", 0.8265, 0.8273, 0.7274], ["O", 0.4027, 0.5814, 0.9185], ["O", 0.0445, 0.4575, 0.7852], ["O", 0.7906, 0.138, 0.6461], ["O", 0.1749, 0.5978, 0.6849], ["O", 0.2129, 0.3619, 0.8132], ["O", 0.9129, 0.7471, 0.7514], ["O", 0.365, 0.9691, 0.8116], ["O", 0.5357, 0.4794, 0.6478], ["Sc", 0.2167, 0.0238, 0.8037], ["Sc", 0.8859, 0.1493, 0.6871], ["B", 0.3003, 0.6084, 0.6738], ["O", 0.318, 0.2048, 0.7818], ["B", 0.3209, 0.1943, 0.9265], ["O", 0.5761, 0.9749, 0.7761], ["O", 0.3899, 0.942, 0.7124], ["O", 0.0159, 0.9506, 0.8231], ["O", 0.2946, 0.1446, 0.9564], ["O", 0.0149, 0.4866, 0.6465], ["B", 0.0589, 0.5758, 0.6684], ["B", 0.3983, 0.574, 0.9493], ["B", 0.02, 0.7898, 0.7705], ["O", 0.2274, 0.4818, 0.7546], ["O", 0.9587, 0.2333, 0.7279], ["O", 0.6055, 0.7006, 0.8578], ["O", 0.2328, 0.6732, 0.7831], ["O", 0.1316, 0.2993, 0.9614], ["O", 0.4735, 0.5274, 0.9625], ["O", 0.229, 0.0896, 0.9081], ["B", 0.7555, 0.3854, 0.8182], ["O", 0.4302, 0.1278, 0.7475], ["O", 0.7812, 0.6277, 0.9609], ["Sc", 0.874, 0.7237, 0.8262], ["Sc", 0.1604, 0.4704, 0.8887], ["Sc", 0.0825, 0.6069, 0.8195], ["O", 0.4685, 0.6674, 0.7828], ["O", 0.0169, 0.5385, 0.8977], ["O", 0.7321, 0.4986, 0.8232]]}, "definitions": "The barrier for holes is the channel's valence edge less the insulator's, and that for electrons is the insulator's conduction edge less the channel's. By our own rule, the glass's valence edge passes over one filled level for every 20 anions, which in oxides usually puts it 0.2 to 0.7 eV under the highest, and with nitrogen can put it further. Its conduction edge passes over up to as many empty levels that are spread over fewer than ten atoms.", "run_times": ["r²SCAN and HSE06 on the channel's crystal (4 atoms): 11 s on 16 vCPUs (Intel Xeon).", "melt, quench and vibrations of the glass with PET-MAD, 6 runs (120 atoms): 2,357 to 3,299 s each on 4 vCPUs (AMD EPYC).", "r²SCAN relaxation of the glass in the DFT code, 6 runs (120 atoms): 150 to 556 s each on 16 vCPUs (AMD EPYC).", "levels of the glass in the DFT code, once with HSE06 and twice with dielectric-dependent PBE0, 6 runs (120 atoms): 279 to 596 s each on 16 vCPUs (AMD EPYC, Intel Xeon).", "melt and quench of the insulator on the channel with PET-MAD, 10 runs (302 atoms): 1,391 to 3,081 s each on 16 vCPUs (AMD EPYC, Intel Xeon).", "r²SCAN relaxation of the stack in the DFT code, 10 runs (392 atoms): 294 to 1,045 s each on 16 vCPUs (AMD EPYC, Intel Xeon)."]}